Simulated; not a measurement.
{"formula": "Na2CoS2", "space_group": "Ibam", "property": "altermagnetism and spin splitting", "method": {"name": "r²SCAN", "program": "dft", "known_error": "Its classing of a given order agreed with a second analysis for all 137 antiferromagnets in our tests, so it is as sure as the calculated order and structure."}, "notes": ["The remaining notes are on the crystal's structure and ground state.", "r²SCAN can choose the wrong magnetic order, or give one to a crystal that really has none."], "caution": "The crystal's structure or ground state is in some doubt; see the notes after the results.", "structure": {"cell": {"a": 6.284, "b": 11.207, "c": 5.743}, "sites": [["Na", "8j", 0.1557, 0.3563, 0], ["Co", "4a", 0, 0, 0.25], ["S", "8j", 0.2079, 0.1096, 0]], "relaxed_in": "r²SCAN", "starting_structure": "a calculated one from the Materials Project"}, "values": {"is_altermagnet": false, "largest_spin_moment_within_a_sphere_μB": 2.18}, "ground_state": {"method": "r²SCAN", "program": "dft", "energy_above_hull_meV_per_atom": 1, "magnetic_order": "antiferromagnetic"}, "notes_on_the_results": {"notes": ["In the calculated order, spins are opposed in all of the Co–Co pairs at 2.87 Å. The real crystal's pattern can be another.", "It isn't an altermagnet, since an inversion takes one spin's atoms to the other's, which makes the two spins' bands the same at every k-point. None of the orders that were searched is one.", "The remaining notes are on the crystal's structure and ground state.", "Without a U, the gap in r²SCAN of a compound with moments on an open d shell can be several times too narrow."]}}